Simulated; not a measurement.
{"material": "amorphous SiO₂/largely crystalline HfO₂ with an oxide layer of 50% Ga and 50% V", "family": "dipole layers between amorphous silica and largely crystalline hafnia", "design": {"dopant": "V", "codopant": "Ga", "share": 50}, "added_cations_1e14_per_cm2": {"Ga": 3.63, "V": 3.63}, "method": "Learned potentials made this structure. NEP89 quenched the two films, and PET-MAD relaxed them, and then, with every mass set to 25 u, melted the middle of the stack at 5000 K, held it at 3200 K for 4.5 ps, cooled it to 1400 K in 9 ps and then to 100 K, and relaxed it. r²SCAN at 500 eV (PAW, Γ point, dipole correction) then relaxed it for up to 12 steps, towards 0.12 eV/Å. Atoms tagged 0 stayed where the potentials put them, and those tagged 2 moved as one body. The undoped stacks' and crystalline oxides' values were calculated beforehand in the DFT code, with the same PAW files. A threshold shift is the vacuum step of a blank, which is the same stack with a layer of HfO₂, less this stack's.", "check_against_measurements": "This method missed its check: for six elements, differences between mean shifts were 0.32 V off, where 0.25 was allowed and predicting no change gives 0.44. That supports a large change's direction, and not its size. The other quantities are unchecked. No measured shift was compared for Ga. No measured shift was compared for V.", "limits": "There is no silicon channel, gate metal or fixed charge, and the layer was put at the interface by hand. The potentials have no explicit long-range electrostatics. PET-MAD's energies favour large dipoles more than r²SCAN's do, so it probably exaggerates differences between layers. The slab's free faces can set its gap. The melt's height is fixed by an assumed volume for each oxide, which the added thickness mostly repeats.", "note": "This is one small glass. Its step scatters from glass to glass by 0.6 to 1.2 V, depending on the layer, so only the mean of many is a prediction. A state's shares are as the DFT code divides it among the atoms, and another division would give other shares.", "zero_of_the_shifts": "The blank only adds HfO₂ to HfO₂, which should shift nothing, yet its vacuum step lies 0.26 ± 0.05 V from that of the stack with no layer, for an unknown cause. So the zero of these shifts is unsure by about that much, and those from the blank were mostly more negative than the measured ones. This layer's mean shift is negative from the blank and positive from the stack with no layer, so the calculation doesn't show which way it moves a threshold.", "threshold_shift_of_all_cells_V": {"mean": -0.063, "standard_error": 0.073, "cells": 124, "mean_from_the_stack_with_no_layer": 0.216}, "r2SCAN": {"vacuum_step_hafnia_less_silica_eV": -2.043, "slab_gap_eV": 2.438, "highest_filled_state_shares": {"O": 0.95, "Si": 0.0, "Hf": 0.04, "V": 0.0, "Ga": 0.01}, "lowest_empty_state_shares": {"O": 0.26, "Si": 0.0, "Hf": 0.03, "V": 0.71, "Ga": 0.0}, "threshold_shift_V": 0.518, "largest_force_left_eV_per_angstrom": 0.112, "dopants": {"Ga": {"effective_coordination_number": 4.59, "oxygen_bond_angstrom": 1.882, "share_of_its_oxygens_on_Si": 0.32, "share_of_its_oxygens_on_Hf": 0.68}, "V": {"effective_coordination_number": 3.83, "oxygen_bond_angstrom": 1.715, "share_of_its_oxygens_on_Si": 0.13, "share_of_its_oxygens_on_Hf": 0.73}}, "Si_O_Si_bridges": 44, "oxygens_on_one_Si": 8, "O_O_bonds": 0}, "structure_from_the_learned_potentials": {"cell_angstrom": [10.5, 10.5, 29.0], "elements": "O Si Si O O O Si O O O O Si O Si Si O Si Si O O O Si Si O O O O O O O O O Si O O O Si Si O O O Si O O O O Si O Si O Si O O O O Si O O Si Si O O Si Si O O Si O Si O O O Hf O O Hf O O Hf O O O Hf Hf Hf O O Hf O O Hf O O Hf O O O Hf O O O O O O Hf Hf O O O O O O O O O O O Hf Hf O O O O O O Hf Hf O O Hf O O Hf Hf Hf O O O O Hf O Hf Hf Hf O V O O O O Ga O O O V V O Ga O Ga O O O O O Ga V O", "tags": "110111100111101011111011101101111001010000000011000001100111110010010000122122112221122122111222111111122111211212221221112122122211222221111221111111111111111111111111", "positions_angstrom": [[1.463, 2.462, 9.417], [1.582, 7.963, 9.232], [0.545, 3.571, 8.694], [0.498, 2.907, 11.811], [0.004, 4.603, 9.796], [5.736, 3.069, 11.966], [4.545, 2.044, 11.729], [4.433, 6.752, 5.107], [5.133, 9.379, 5.603], [8.569, 9.18, 10.038], [4.838, 5.483, 9.316], [9.957, 6.028, 10.338], [9.567, 1.189, 13.117], [8.955, 9.348, 6.743], [7.335, 8.973, 11.094], [5.259, 4.156, 5.163], [9.112, 8.142, 15.423], [9.175, 10.126, 13.038], [10.479, 9.398, 12.32], [4.874, 1.156, 10.37], [10.468, 8.467, 16.261], [8.358, 6.497, 7.997], [1.479, 9.702, 11.742], [7.162, 5.033, 12.675], [3.192, 2.894, 11.377], [4.256, 7.725, 7.544], [8.569, 6.34, 9.574], [9.837, 6.07, 11.913], [6.817, 6.023, 7.921], [4.307, 1.354, 13.206], [8.913, 9.48, 14.5], [7.767, 10.092, 12.233], [5.862, 0.306, 9.376], [9.848, 2.943, 7.719], [9.446, 10.3, 7.957], [2.662, 7.333, 15.008], [4.066, 5.213, 5.541], [1.758, 2.274, 11.014], [5.896, 3.523, 7.573], [5.955, 1.586, 5.648], [10.474, 4.151, 5.43], [6.244, 3.152, 6.027], [1.408, 8.662, 7.78], [2.59, 8.597, 5.54], [10.284, 9.016, 5.818], [8.441, 7.936, 7.317], [7.031, 3.908, 11.54], [9.703, 1.081, 10.41], [6.064, 0.06, 6.261], [7.864, 3.404, 5.841], [1.165, 8.214, 6.247], [2.559, 4.74, 5.093], [1.379, 4.453, 7.596], [7.371, 0.932, 9.288], [1.81, 0.745, 11.538], [1.242, 4.994, 6.045], [0.971, 6.608, 6.076], [2.612, 6.726, 9.214], [9.614, 2.067, 11.742], [8.805, 0.161, 9.408], [6.017, 9.387, 10.198], [6.928, 4.184, 9.931], [9.262, 3.897, 6.505], [3.867, 6.323, 8.334], [1.945, 9.051, 10.352], [5.434, 0.229, 7.761], [4.122, 8.143, 5.946], [0.261, 7.275, 9.732], [6.134, 4.733, 8.634], [9.126, 5.378, 7.147], [7.634, 10.082, 6.104], [3.843, 5.244, 7.14], [1.839, 4.657, 19.78], [5.548, 7.645, 22.09], [5.546, 10.369, 21.897], [6.944, 0.702, 18.313], [9.047, 7.645, 22.089], [7.299, 5.159, 23.851], [3.69, 6.478, 16.739], [3.423, 1.362, 20.296], [9.05, 10.368, 21.897], [0.296, 2.718, 23.901], [9.047, 3.866, 23.478], [9.318, 9.784, 19.851], [5.32, 8.67, 19.95], [3.796, 5.16, 23.852], [9.045, 2.394, 22.089], [4.02, 10.138, 16.959], [3.796, 7.968, 23.904], [7.297, 2.717, 23.907], [0.488, 10.198, 17.089], [3.125, 8.257, 17.543], [5.047, 5.093, 17.631], [9.048, 9.115, 23.48], [0.298, 7.967, 23.903], [0.298, 10.41, 23.854], [7.666, 5.748, 17.737], [8.798, 3.127, 20.017], [7.214, 4.201, 20.044], [4.989, 0.02, 18.751], [6.729, 6.855, 20.058], [9.068, 7.733, 19.099], [0.82, 6.428, 20.237], [0.296, 5.16, 23.852], [2.048, 3.865, 23.478], [6.378, 4.832, 16.058], [4.032, 6.684, 20.212], [3.835, 3.906, 19.83], [7.297, 10.408, 23.854], [2.368, 5.938, 18.252], [4.135, 1.534, 16.469], [9.049, 5.119, 21.894], [7.212, 9.455, 19.57], [2.048, 10.368, 21.897], [5.548, 5.119, 21.895], [5.548, 2.394, 22.091], [5.702, 7.885, 18.023], [5.548, 3.866, 23.478], [7.297, 6.53, 22.378], [2.296, 0.455, 18.035], [10.179, 1.385, 16.125], [7.813, 1.32, 20.193], [2.048, 2.394, 22.089], [9.114, 10.483, 18.026], [3.797, 2.718, 23.904], [3.797, 1.279, 22.38], [3.968, 2.193, 18.589], [7.298, 7.967, 23.906], [2.046, 5.119, 21.895], [2.047, 9.115, 23.479], [0.245, 0.834, 20.298], [3.343, 9.12, 20.112], [0.296, 6.529, 22.377], [5.548, 9.116, 23.48], [0.296, 1.279, 22.378], [2.047, 7.646, 22.087], [3.797, 10.409, 23.855], [4.56, 9.129, 15.138], [0.058, 4.08, 16.362], [2.162, 7.674, 19.358], [0.742, 9.168, 19.055], [7.296, 1.28, 22.38], [3.797, 6.53, 22.377], [5.496, 5.062, 19.676], [2.514, 9.104, 12.877], [2.925, 8.881, 14.534], [7.989, 3.464, 15.624], [2.29, 3.268, 17.857], [8.673, 2.594, 18.025], [8.347, 2.986, 11.644], [8.287, 6.444, 12.777], [6.237, 10.229, 16.617], [2.656, 5.028, 15.77], [5.157, 3.757, 15.107], [9.322, 2.846, 16.464], [7.617, 7.266, 18.443], [7.941, 8.116, 16.614], [6.176, 8.408, 16.16], [5.912, 2.433, 18.357], [4.142, 2.293, 14.748], [7.21, 7.61, 11.87], [5.579, 6.668, 15.633], [2.235, 2.602, 15.065], [2.149, 9.981, 15.615], [0.182, 3.688, 19.803], [2.037, 0.136, 19.94], [1.8, 3.689, 16.241], [8.791, 6.84, 14.539]]}, "structure_after_r2SCAN": {"cell_angstrom": [10.5, 10.5, 29.0], "elements": "O Si Si O O O Si O O O O Si O Si Si O Si Si O O O Si Si O O O O O O O O O Si O O O Si Si O O O Si O O O O Si O Si O Si O O O O Si O O Si Si O O Si Si O O Si O Si O O O Hf O O Hf O O Hf O O O Hf Hf Hf O O Hf O O Hf O O Hf O O O Hf O O O O O O Hf Hf O O O O O O O O O O O Hf Hf O O O O O O Hf Hf O O Hf O O Hf Hf Hf O O O O Hf O Hf Hf Hf O V O O O O Ga O O O V V O Ga O Ga O O O O O Ga V O", "tags": "110111100111101011111011101101111001010000000011000001100111110010010000122122112221122122111222111111122111211212221221112122122211222221111221111111111111111111111111", "positions_angstrom": [[1.443, 2.451, 9.43], [1.593, 7.984, 9.224], [0.545, 3.571, 8.694], [0.481, 2.902, 11.824], [0.033, 4.61, 9.793], [5.724, 2.962, 11.871], [4.518, 1.966, 11.573], [4.433, 6.752, 5.107], [5.133, 9.379, 5.603], [8.527, 9.175, 10.004], [4.836, 5.477, 9.316], [9.994, 6.022, 10.346], [9.514, 1.136, 13.064], [8.955, 9.348, 6.743], [7.293, 8.929, 11.047], [5.259, 4.156, 5.163], [9.201, 7.931, 15.227], [9.21, 10.057, 12.944], [10.499, 9.391, 12.168], [4.795, 1.188, 10.173], [10.606, 8.106, 15.982], [8.358, 6.497, 7.997], [1.491, 9.712, 11.59], [7.057, 4.904, 12.851], [3.189, 2.895, 11.357], [4.256, 7.725, 7.544], [8.643, 6.393, 9.554], [9.742, 5.927, 11.904], [6.817, 6.023, 7.921], [4.364, 1.075, 12.92], [9.063, 9.32, 14.374], [7.754, 9.963, 12.241], [5.852, 0.299, 9.334], [9.848, 2.943, 7.719], [9.446, 10.3, 7.957], [2.756, 7.0, 14.572], [4.066, 5.213, 5.541], [1.744, 2.28, 11.025], [5.896, 3.523, 7.573], [5.955, 1.586, 5.648], [10.474, 4.151, 5.43], [6.244, 3.152, 6.027], [1.408, 8.662, 7.78], [2.59, 8.597, 5.54], [10.284, 9.016, 5.818], [8.441, 7.936, 7.317], [6.994, 3.856, 11.561], [9.672, 1.089, 10.396], [6.064, 0.06, 6.261], [7.864, 3.404, 5.841], [1.165, 8.214, 6.247], [2.559, 4.74, 5.093], [1.379, 4.453, 7.596], [7.358, 0.932, 9.288], [1.812, 0.77, 11.597], [1.242, 4.994, 6.045], [0.971, 6.608, 6.076], [2.626, 6.749, 9.228], [9.6, 2.063, 11.73], [8.788, 0.159, 9.391], [5.976, 9.409, 10.202], [6.937, 4.265, 9.982], [9.262, 3.897, 6.505], [3.867, 6.323, 8.334], [1.926, 9.268, 10.119], [5.434, 0.229, 7.761], [4.122, 8.143, 5.946], [0.363, 7.304, 9.954], [6.134, 4.733, 8.634], [9.126, 5.378, 7.147], [7.634, 10.082, 6.104], [3.843, 5.244, 7.14], [1.944, 4.293, 19.272], [5.646, 7.251, 21.594], [5.645, 9.974, 21.401], [7.022, 0.379, 17.854], [9.145, 7.251, 21.593], [7.397, 4.765, 23.355], [3.862, 6.143, 16.286], [3.513, 0.986, 19.838], [9.148, 9.974, 21.401], [0.395, 2.324, 23.405], [9.146, 3.472, 22.982], [9.398, 9.429, 19.364], [5.411, 8.304, 19.467], [3.895, 4.765, 23.356], [9.144, 2.0, 21.593], [4.115, 9.776, 16.549], [3.895, 7.573, 23.408], [7.395, 2.323, 23.411], [0.608, 9.925, 16.678], [3.196, 7.918, 17.075], [5.262, 4.811, 17.072], [9.147, 8.721, 22.984], [0.396, 7.573, 23.407], [0.396, 10.016, 23.358], [7.808, 5.505, 17.143], [8.912, 2.776, 19.538], [7.356, 3.878, 19.535], [5.094, -0.32, 18.317], [6.799, 6.486, 19.541], [9.19, 7.361, 18.67], [0.923, 6.046, 19.744], [0.394, 4.766, 23.356], [2.146, 3.471, 22.982], [6.609, 4.634, 15.242], [4.128, 6.311, 19.721], [3.942, 3.568, 19.331], [7.395, 10.014, 23.358], [2.501, 5.584, 17.768], [4.203, 1.202, 16.101], [9.147, 4.725, 21.398], [7.313, 9.072, 19.072], [2.146, 9.974, 21.401], [5.646, 4.725, 21.399], [5.646, 2.0, 21.595], [5.726, 7.564, 17.528], [5.646, 3.472, 22.982], [7.395, 6.136, 21.882], [2.384, 0.118, 17.6], [10.36, 1.156, 15.743], [7.915, 0.95, 19.712], [2.146, 1.999, 21.593], [9.224, 10.195, 17.571], [3.896, 2.324, 23.408], [3.895, 0.885, 21.884], [4.053, 1.846, 18.152], [7.396, 7.573, 23.409], [2.145, 4.725, 21.399], [2.146, 8.721, 22.983], [0.34, 0.496, 19.82], [3.443, 8.748, 19.631], [0.395, 6.135, 21.881], [5.646, 8.721, 22.984], [0.394, 0.885, 21.882], [2.145, 7.251, 21.591], [3.896, 10.015, 23.359], [4.623, 8.859, 14.703], [0.15, 3.861, 15.963], [2.256, 7.304, 18.864], [0.836, 8.827, 18.64], [7.395, 0.885, 21.884], [3.895, 6.136, 21.881], [5.619, 4.685, 19.1], [2.547, 8.874, 12.519], [2.993, 8.56, 14.145], [8.155, 3.172, 15.086], [2.362, 2.934, 17.4], [8.734, 2.313, 17.536], [8.359, 3.026, 11.671], [8.18, 6.37, 12.651], [6.298, 9.95, 16.149], [2.841, 4.677, 15.334], [5.285, 3.444, 14.685], [9.449, 2.591, 16.011], [7.731, 6.942, 17.984], [8.011, 7.993, 16.374], [6.275, 8.135, 15.699], [5.992, 2.098, 17.98], [4.215, 2.007, 14.452], [7.127, 7.512, 11.734], [5.693, 6.462, 15.083], [2.3, 2.281, 14.645], [2.195, 9.656, 15.212], [0.289, 3.321, 19.317], [2.126, -0.243, 19.478], [1.879, 3.403, 15.797], [8.705, 6.655, 14.391]]}, "run_times": ["melt and quench of 2 cells with the learned potential PET-MAD, 64 runs (168 atoms): 2,579 to 6,578 s each on 4 vCPUs (AMD EPYC, Intel Xeon).", "r²SCAN relaxation, 128 runs (168 atoms): 126 to 1,663 s each on 16 vCPUs (AMD EPYC, Intel Xeon).", "HSE06 single point, 4 runs (168 atoms): 616 to 1,709 s each on 16 vCPUs (AMD EPYC, Intel Xeon)."]}